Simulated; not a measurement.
{"formula": "Ca2WN3", "space_group": "P-1", "property": "lattice thermal conductivity", "of": {"temperature_K": 600}, "method": {"name": "the phonons' Boltzmann equation with three-phonon, four-phonon and isotope scattering, and wave-like tunnelling between branches, on forces from r²SCAN", "program": "The DFT code, phono3py 4.13 and FourPhonon 1.3, with our own scripts for the force constants", "known_error": "In our test of r²SCAN near 300 K on 7 crystals with such strongly damped phonons, it was typically a factor of 1.4 from the measured value, and mostly too low."}, "notes": ["The crystal is taken as perfectly ordered, and any mixing of its elements on one kind of site, as in a solid solution, would usually lower the conductivity, and greatly if their masses differ widely.", "The conductivity is a mean over directions, for the perfect lattice as it is at 0 K, whether or not that survives to this temperature.", "The force constants were fitted to the forces in 142 randomly displaced supercells, with Born charges found by perturbation theory with r²SCAN.", "The strongest bonds set the cubic forces' share, which says little of a loosely held atom.", "The carriers' medians are weighted by the heat that each mode carries, and that of the free path needn't be the product of the other two. These medians follow whichever modes still carry the heat, so more scattering can raise them.", "Branches are counted from the lowest at each wavevector.", "The phonons' mesh has 729 wavevectors, and a listed mode's share of the heat is that of all its equivalent wavevectors together. The modes nearest Γ also stand for the longer waves that the mesh misses, so their shares, and those of the lowest frequencies, depend on the mesh. The four-phonon rates are sampled at random, so the lifetime and share of a mode that is scattered mostly that way can be far off.", "Tunnelling between branches is in the conductivity, and is left out of the shares of the heat and of the medians.", "An element's sites are numbered in the order in which the structure lists them.", "Wavevectors q are in the reciprocal axes of the conventional cell.", "The values leave out spin–orbit coupling.", "The remaining notes are on the crystal's structure and ground state.", "The gap in r²SCAN is typically 20 to 30% too narrow, by our tests."], "caution": "Some of these results are doubtful; see the notes after them.", "structure": {"cell": {"a": 5.725, "b": 5.878, "c": 6.563, "alpha": 73.29, "beta": 69.71, "gamma": 63.51}, "sites": [["Ca", "2i", 0.0854, 0.195, 0.1843], ["Ca", "2i", 0.3549, 0.5631, 0.279], ["W", "2i", 0.3395, 0.0656, 0.6982], ["N", "2i", 0.0691, 0.3751, 0.7693], ["N", "2i", 0.3168, 0.8863, 0.4863], ["N", "2i", 0.4191, 0.82, 0.9334]], "relaxed_in": "r²SCAN", "starting_structure": "a guess, made by putting other elements into another crystal's structure, and relaxing or resizing it with learned potentials"}, "values": {"conductivity_W_per_m_K": 1.8, "conductivity_by_axis_W_per_m_K": {"a": 1.5, "b": 1.9, "c": 1.7}, "principal_conductivities_W_per_m_K": [1.5, 1.7, 2.1], "isotopically_pure_conductivity_W_per_m_K": 1.8, "conductivity_in_100_nm_grains_W_per_m_K": 1.6, "conductivity_by_axis_within_one_100_nm_grain_W_per_m_K": {"a": 1.4, "b": 1.7, "c": 1.6}, "frequency_below_which_heat_is_carried_in_100_nm_grains_cm-1": {"50%": 65, "90%": 311}, "percent_of_heat_by_the_lowest_three_branches_in_100_nm_grains": 68, "lattice_thermal_diffusivity_mm2_per_s": 0.7, "isochoric_heat_capacity_MJ_per_m3_K": 2.52, "heat_carriers": {"median_free_path_nm": 7.3, "median_speed_km_per_s": 2.7, "median_lifetime_ps": 2.5, "percent_of_heat_capacity_that_carries_half_the_heat": 0.9}, "frequency_below_which_heat_is_carried_cm-1": {"50%": 55, "90%": 275}, "percent_of_heat_by_frequency_cm-1": {"0 to 100": 74, "100 to 200": 12, "200 to 300": 5, "300 to 400": 3, "400 to 500": 1, "500 to 600": 0, "600 to 700": 1, "over 700": 5}, "percent_of_heat_by_branch": {"1": 18, "2": 29, "3": 25, "4": 4, "5": 3, "6": 1, "7 to 36": 20}, "modes_that_carry_the_most_heat": [{"branch": 3, "at": "q = (0, 1/9, 0)", "equivalent_wavevectors": 2, "frequency_cm-1": 42, "speed_km_per_s": 5.7, "lifetime_ps": 9.4, "percent_of_heat": 2.9}, {"branch": 3, "at": "q = (1/9, 0, 0)", "equivalent_wavevectors": 2, "frequency_cm-1": 39, "speed_km_per_s": 5.2, "lifetime_ps": 8.8, "percent_of_heat": 2.2}, {"branch": 2, "at": "q = (0, 1/9, 0)", "equivalent_wavevectors": 2, "frequency_cm-1": 21, "speed_km_per_s": 3.0, "lifetime_ps": 25, "percent_of_heat": 2.1}, {"branch": 3, "at": "q = (1/9, 0, 1/9)", "equivalent_wavevectors": 2, "frequency_cm-1": 42, "speed_km_per_s": 4.8, "lifetime_ps": 10, "percent_of_heat": 2.1}, {"branch": 3, "at": "q = (0, 0, 1/9)", "equivalent_wavevectors": 2, "frequency_cm-1": 31, "speed_km_per_s": 5.2, "lifetime_ps": 8.2, "percent_of_heat": 1.8}, {"branch": 3, "at": "q = (1/9, 1/9, 0)", "equivalent_wavevectors": 2, "frequency_cm-1": 41, "speed_km_per_s": 5.2, "lifetime_ps": 6.7, "percent_of_heat": 1.6}, {"branch": 2, "at": "q = (0, 0, 1/9)", "equivalent_wavevectors": 2, "frequency_cm-1": 17, "speed_km_per_s": 3.0, "lifetime_ps": 20, "percent_of_heat": 1.4}, {"branch": 2, "at": "q = (1/9, 0, 0)", "equivalent_wavevectors": 2, "frequency_cm-1": 21, "speed_km_per_s": 2.8, "lifetime_ps": 19, "percent_of_heat": 1.4}], "heat_capacity_weighted_anharmonic_linewidth_percent_of_frequency": 7.2, "cubic_forces_at_classical_thermal_displacements_percent_of_harmonic": 21, "four_phonon_percent_of_heat_carrying_phonons_scattering": 18, "tunnelling_percent_of_conductivity": 29}, "ground_state": {"method": "r²SCAN", "program": "dft", "energy_above_hull_meV_per_atom": 99, "magnetic_order": "none"}, "notes_on_the_results": {"notes": ["The direction of the lowest principal value lies 24° from a.", "The conductivity would be 18% higher without four-phonon scattering, and unchanged in the relaxation-time approximation.", "Our own correction for the longest sound waves, which phono3py's mesh samples poorly, gives 10% of the conductivity.", "The grains' walls are taken to scatter every phonon. The conductivity in grains includes 0.51 W/(m K) of tunnelling, which was calculated again with the walls' scattering added to the modes' widths. The values by axis within one grain include tunnelling.", "Tunnelling isn't calculated again for the mean values without four-phonon scattering and with one isotope of each element, but is held at 0.51 W/(m K).", "By the fitted force constants, the lowest optical mode at Γ is 92 cm⁻¹, with 66% of its kinetic energy on W, 19% on Ca (12% on Ca1) and 16% on N; and the lowest mode of the waves that double the cell, at q = (1/2, 1/2, 0), is 30 cm⁻¹, moving the atoms mostly along c, with 59% of its kinetic energy on W, 21% on N (13% on N1) and 20% on Ca (13% on Ca1). Under 40 cm⁻¹ the fit can be off by tens of cm⁻¹, and can hide a weak instability. A mode can be low because its atoms are heavy, so these shares needn't show which atom is held most loosely.", "At 600 K its phonons are strongly damped. Heat then also shifts their frequencies, which is left out, and can change the value by a third or more.", "A separate calculation of its harmonic spectrum, by frozen waves, found no imaginary mode at its own wavevectors."]}, "run_times": {"this_property": ["Drawing of randomly displaced supercells: 2 s on 4 vCPUs (AMD EPYC).", "r²SCAN single point, 118 runs: from 6 s (60 atoms, 6 k-points) to 50 s (60 atoms, 2×2×2 k-mesh) on 16 vCPUs, summing to 31 min.", "r²SCAN single point, 28 runs (36 atoms): from 24 s (9 k-points) to 49 s (12 k-points) on 4 vCPUs (Intel Xeon), summing to 18 min.", "r²SCAN DFPT permittivity and Born charges with their ground state (12 atoms, 144 k-points, further k-points of its own for the field's response): 34 s on 16 vCPUs (Intel Xeon).", "phono3py and FourPhonon, phonon Boltzmann transport with three-phonon scattering and randomly sampled four-phonon processes, after a fit of force constants to given forces (12 atoms, 729 three-phonon q-points): 8.7 min on 16 vCPUs (AMD EPYC).", "Together these used 12 vCPU-hours."]}}